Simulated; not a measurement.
{"formula": "Cu6TiGeSe8", "space_group": "F-43m", "property": "plasma frequency and Fermi velocity", "method": {"name": "r²SCAN", "program": "The DFT code and BoltzTraP2 26.3.1", "known_error": "In our tests on 28 metals, its plasma frequencies missed the measured ones by 13% in the median and were mostly too high, most of all in the magnets Fe and FeSn, at 1.7 and 2.6 times the measured."}, "notes": ["BoltzTraP2 interpolated the bands from 35 irreducible k-points. The sums over the Fermi surface are at 300 K, without spin–orbit coupling. The plasma frequency is Drude's, unscreened. All electrons are taken to have one mean free path λ, which isn't calculated. Correlations that make electrons heavier are left out."], "caution": "The crystal's structure or ground state is in some doubt; see the notes after the results.", "values": {"plasma_frequency_eV": 1.65, "rms_fermi_velocity_1e5_m_per_s": 1.55, "resistivity_times_mean_free_path_1e-16_ohm_m2": 31.5}, "structure": {"cell": {"a": 11.082}, "sites": [["Cu", "24f", 0.2499, 0, 0], ["Ti", "4c", 0.25, 0.25, 0.25], ["Ge", "4d", 0.75, 0.75, 0.75], ["Se", "16e", 0.1242, 0.1242, 0.1242], ["Se", "16e", 0.6237, 0.6237, 0.6237]], "relaxed_in": "r²SCAN", "starting_structure": "a calculated one, made by putting other elements into a structure from the Materials Project or the Crystallography Open Database and relaxing it with the learned potential PET-OMat"}, "ground_state": {"method": "r²SCAN", "program": "dft", "energy_above_hull_meV_per_atom": 49, "magnetic_order": "none", "kind_of_order_is_decided_in_this_method": false}, "notes_on_the_results": {"notes": ["On their own k-mesh, these sums have 0.92 states per eV and atom at the Fermi level.", "The remaining notes are on the crystal's structure and ground state.", "The magnetic order is undecided, since the lowest states are too close to rank with confidence."]}, "run_times": {"this_property": ["r²SCAN single point with band energies (16 atoms, 5×5×5 k-mesh, bands at 16 k-points): 28 s on 4 vCPUs (AMD EPYC).", "r²SCAN single point with band energies, 2 runs (16 atoms, 5×5×5 k-mesh): 15 s (bands at 35 k-points) and 71 s (bands at 320 k-points) on 16 vCPUs (AMD EPYC).", "BoltzTraP2, band interpolation and Boltzmann transport, 2 runs (16 atoms, 9 bands): 3 s (35 irreducible k-points) and 4 s (16 irreducible k-points) on 4 vCPUs (AMD EPYC).", "Together these used 25 vCPU-minutes."]}}